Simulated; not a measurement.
{"formula": "GaSi3C3N", "space_group": "Pm", "property": "Seebeck coefficient against doping and temperature", "of": {"carriers": "holes"}, "method": {"name": "Boltzmann equation at a constant relaxation time, on r²SCAN's bands with spin–orbit coupling", "program": "The DFT code and BoltzTraP2 26.3.1", "known_error": "In our only tests with gaps over 1 eV in r²SCAN, on three oxides and TiCoSb, whose gaps reach 2.2 eV, it fell short of all 14 measured coefficients, typically by a third."}, "notes": ["BoltzTraP2 interpolated the bands from 471 k-points that symmetry leaves distinct, and misses further points near the edges by about 1 meV.", "Each mass is that of one parabolic band with as many holes and the same conductivity or Seebeck coefficient.", "The values without an axis are for grains of all orientations side by side. In so low a symmetry the axes are the conductivity's principal ones, which are found anew at each doping and temperature.", "While one sign of carrier conducts, the coefficient depends on how the relaxation time changes with energy, and not on its length. The second set of values has scattering in proportion to the density of states, which in doped crystals missed measurements by more, nearly always falling short, and sometimes had the wrong sign.", "Doping only moves the Fermi level in the static crystal's bands, which is crude at 10²¹ per cm³. Phonon drag and polarons are left out, and whether the crystal can be so doped or so heated isn't calculated.", "The remaining notes are on the crystal's structure and ground state.", "The gap in r²SCAN is typically 20 to 30% too narrow, by our tests."], "structure": {"cell": {"a": 5.072, "b": 3.092, "c": 5.364, "beta": 90.24}, "sites": [["Ga", "1a", 0, 0, 0], ["Si", "1a", 0.4933, 0, 0.6675], ["Si", "1b", 0.5005, 0.5, 0.1738], ["Si", "1b", 0.9893, 0.5, 0.5014], ["C", "1a", 0.3956, 0, 0.0061], ["C", "1a", 0.8629, 0, 0.652], ["C", "1b", 0.3637, 0.5, 0.5009], ["N", "1b", 0.8582, 0.5, 0.1903]], "relaxed_in": "r²SCAN", "starting_structure": "a calculated one from the Alexandria database"}, "values": {"net_doping_per_cm3": [1e+18, 1e+19, 1e+20, 1e+21], "seebeck_coefficient_microvolt_per_K": {"300 K": [495, 300, 133, 56], "600 K": [616, 420, 237, 110], "900 K": [698, 501, 310, 155]}, "seebeck_coefficient_with_scattering_by_density_of_states_microvolt_per_K": {"300 K": [432, 238, 73, 22], "600 K": [531, 334, 151, 47], "900 K": [599, 402, 212, 76]}, "seebeck_coefficient_by_axis_microvolt_per_K": {"best conducting": {"300 K": [480, 285, 113, 48], "600 K": [588, 392, 209, 96], "900 K": [669, 471, 282, 140]}, "second": {"300 K": [516, 321, 153, 66], "600 K": [645, 448, 263, 125], "900 K": [726, 528, 335, 169]}, "third": {"300 K": [534, 340, 175, 58], "600 K": [662, 464, 274, 114], "900 K": [728, 530, 335, 161]}}, "conductivity_over_relaxation_time_1e18_per_ohm_m_s": {"300 K": [0.033, 0.33, 2.9, 23], "600 K": [0.028, 0.28, 2.6, 23], "900 K": [0.025, 0.25, 2.5, 23]}, "conductivity_over_relaxation_time_by_axis_1e18_per_ohm_m_s": {"best conducting": {"300 K": [0.067, 0.66, 5.3, 29], "600 K": [0.047, 0.47, 4.2, 28], "900 K": [0.037, 0.37, 3.5, 27]}, "second": {"300 K": [0.019, 0.19, 1.9, 21], "600 K": [0.02, 0.2, 2.0, 21], "900 K": [0.02, 0.2, 2.0, 21]}, "third": {"300 K": [0.014, 0.14, 1.5, 20], "600 K": [0.017, 0.17, 1.8, 19], "900 K": [0.018, 0.18, 1.8, 19]}}, "fermi_level_below_the_valence_band_top_eV": {"300 K": [-0.09, -0.02, 0.06, 0.24], "600 K": [-0.23, -0.11, 0.02, 0.23], "900 K": [-0.41, -0.23, -0.05, 0.2]}, "conductivity_mass_in_electron_masses": {"300 K": [0.84, 0.86, 0.97, 1.2], "600 K": [1.0, 1.0, 1.1, 1.2], "900 K": [1.1, 1.1, 1.1, 1.2]}, "seebeck_mass_in_electron_masses": {"300 K": [1.0, 1.0, 1.1, 1.9], "600 K": [1.3, 1.3, 1.4, 2.0], "900 K": [1.6, 1.6, 1.7, 2.1]}, "highest_power_factor_over_relaxation_time_1e10_W_per_m_K2_s": {"300 K": 7.4, "600 K": 28, "900 K": 54}, "doping_at_that_power_factor_per_cm3": {"300 K": 1e+21, "600 K": 1e+21, "900 K": 1e+21}, "seebeck_coefficient_at_that_power_factor_microvolt_per_K": {"300 K": 56, "600 K": 110, "900 K": 155}, "with_a_coefficient_of_at_least_100_microvolt_per_K": {"highest_power_factor_over_relaxation_time_1e10_W_per_m_K2_s": {"300 K": 5.7}, "doping_at_that_power_factor_per_cm3": {"300 K": 2e+20}, "seebeck_coefficient_at_that_power_factor_microvolt_per_K": {"300 K": 101}}, "gap_of_these_bands_eV": 3.03}, "ground_state": {"method": "r²SCAN", "program": "dft", "energy_above_hull_meV_per_atom": 43, "magnetic_order": "none"}, "notes_on_the_results": {"notes": ["The bands have a gap of 3.03 eV, against a gap of 3.03 eV without spin–orbit coupling.", "Within 0.3 eV of their top, the valence bands have maxima at Γ (one valley), at Γ (one valley, 0.12 eV lower) and at Γ (one valley, 0.28 eV lower).", "The highest power factor is sought among the dopings of 10¹⁷ to 10²¹ per cm³ that give the coefficient the carriers' own sign, and leave the Fermi level within 0.5 eV of the gap. At 300, 600 and 900 K it is still rising at one of those limits. At 300 K its coefficient is under 100 μV/K in size, so the carriers' own conduction of heat would leave a poor thermoelectric."]}, "run_times": {"this_property": ["r²SCAN+SOC single point with band energies, 3 runs (8 atoms, 108 k-points): from 11 s (bands at 130 k-points) to 16 s (bands at 213 k-points) on 16 vCPUs (AMD EPYC), summing to 40 s.", "BoltzTraP2, band interpolation and Boltzmann transport (8 atoms, 14 bands, 471 irreducible k-points): 12 s on 4 vCPUs (AMD EPYC).", "BoltzTraP2, band interpolation and search for valleys (8 atoms, 14 bands, 471 irreducible k-points): 7 s on 4 vCPUs (AMD EPYC).", "Together these used 12 vCPU-minutes."]}}